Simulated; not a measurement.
{"formula": "WN", "space_group": "P-6m2", "property": "dilute substitutional solute", "of": {"solute": "Al"}, "method": {"name": "r²SCAN supercell, relaxed in a fixed cell and corrected for its strain", "program": "dft", "known_error": "In pure non-magnetic metals, plain r²SCAN missed 22 measured heats of solution by 0.13 eV on average and up to 0.5, 32 changes of volume by 0.6 Å³ and up to 3.8, with transition metals' the worst, and 18 bindings with a vacancy by 0.07 eV and up to 0.2, and all three heats at saturation were 0.3 to 0.7 eV too high; no compound was checked."}, "notes": ["One atom of Al took the place of one of W or N in a supercell of 64 atoms that repeats every 9.5 Å, and the atoms were relaxed in the fixed cell. Each of two unlike sites was calculated.", "No site between the atoms was calculated. Each relaxation kept its starting symmetry, so a lower form with less would have been missed. Zero-point motion and the entropy of vibrations are left out.", "The values leave out spin–orbit coupling.", "The remaining notes are on the crystal's structure and ground state.", "A real form can lie above another if it is made at high pressure or temperature. DFT can also misrank two forms, as r²SCAN puts rutile above anatase, and hcp Co above bcc."], "values": {"replaces": "W", "heat_of_solution_from_its_element_eV": -1.99, "chemical_potential_of_the_replaced_atom_for_that_heat_from_its_element_eV": 0.0, "heat_of_solution_at_saturation_eV": 0.33, "change_of_volume_Å3_per_solute_atom": -2.8}, "structure": {"cell": {"a": 2.852, "c": 2.891}, "sites": [["W", "1a", 0, 0, 0], ["N", "1d", "1/3", "2/3", 0.5]], "relaxed_in": "r²SCAN", "starting_structure": "a calculated one from the Materials Project"}, "ground_state": {"method": "r²SCAN", "program": "dft", "energy_above_hull_meV_per_atom": 326, "magnetic_order": "none"}, "notes_on_the_results": {"notes": ["Its heat of solution on W is −1.99 eV, counted from fcc Al (space group Fm-3m), so dissolving it gives off heat. By these energies the host can't form from its gas at 1000 K and 1 bar, so that is in the growth that needs the least of it, with a chemical potential, counted from the element at 0 K, of 0.00 eV for W, in equilibrium with elemental W. It would be 2.76 eV on N. At saturation the heat on W is 0.33 eV, with chemical potentials, counted from the elements at 0 K, of −2.33 eV for Al and 0.00 eV for W, in equilibrium with elemental W and solid AlN from the Materials Project. The higher that is, the less dissolves. The host lies 313 meV per atom above its competing phases, which set the chemical potentials. Its own atoms' are on average that much higher, and one element's may be several times that, which would shift the heats.", "Relaxing moves the nearest atoms: 6 N by 0.07 Å inwards on average. By the cell's stress and the host's bulk modulus, each atom of Al would shrink the crystal by 2.8 Å³, or 28% of a mean atom's volume. No moment was put on the solute.", "The remaining notes are on the crystal's structure and ground state.", "The crystal lies 326 meV per atom above another structure of this formula, one from OQMD in space group Pm-3m."]}, "run_times": {"this_property": ["Choice of a supercell: 3 s on 16 vCPUs (AMD EPYC).", "r²SCAN single point, 3 runs (2 atoms, 6,912 k-points): 20 to 26 s each on 4 vCPUs (AMD EPYC), summing to 67 s.", "r²SCAN single point, 4 runs (64 atoms): from 48 s (3×3×3 k-mesh, spin-polarised) to 2.1 min (6×6×6 k-mesh) on 16 vCPUs (AMD EPYC), summing to 5.6 min.", "r²SCAN relaxation in a fixed cell, 4 runs (64 atoms, 3×3×3 k-mesh): from 39 s (6 steps) to 58 s (8 steps) on 16 vCPUs (AMD EPYC), summing to 3.0 min.", "Together these used 2.4 vCPU-hours.", "Its runs, timed or not, include those on the perfect crystal, but not any shared ones behind its elements' energies and its competing phases."]}}